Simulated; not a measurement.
{"formula": "AcScTeO6", "space_group": "P312", "property": "band gap", "method": {"name": "HSE06, without phonons or spin–orbit coupling, but for the values that name the coupling", "program": "dft", "known_error": "In our tests on crystals other than halides to which it gave 4 to 6 eV, HSE06 missed 14 measured band gaps by 0.4 eV on average, nearly always too narrow, and 28 edges of absorption by as much, either way."}, "notes": ["The change that spin–orbit coupling makes to the gap is from HSE06 made self-consistent with it."], "structure": {"cell": {"a": 5.372, "c": 5.314}, "sites": [["Sc", "1a", 0, 0, 0], ["Ac", "1d", "1/3", "2/3", 0.5], ["Te", "1e", "2/3", "1/3", 0], ["O", "6l", 0.3576, 0.0529, 0.7934]], "relaxed_in": "r²SCAN", "starting_structure": "a calculated one from the Alexandria database"}, "values": {"band_gap_eV": 4.79, "gap_type": "direct", "valence_top_at": "Γ", "conduction_bottom_at": "Γ", "least_direct_gap_eV": 4.79, "band_gap_with_spin_orbit_eV": 4.72, "least_direct_gap_with_spin_orbit_eV": 4.72}, "ground_state": {"method": "r²SCAN", "program": "dft", "energy_above_hull_meV_per_atom": 0, "band_gap_eV": 3.66, "band_gap_with_spin_orbit_eV": 3.61, "magnetic_order": "none"}, "run_times": {"this_property": ["HSE06 single point with band energies (9 atoms, 4×4×4 k-mesh, bands at 1 k-point): 11 s on 16 vCPUs (AMD EPYC).", "HSE06 single point (9 atoms, 36 k-points): 7 s on 16 vCPUs (AMD EPYC).", "HSE06+SOC single point (9 atoms, 36 k-points): 2.4 min on 16 vCPUs (Intel Xeon).", "Together these used 43 vCPU-minutes."]}}